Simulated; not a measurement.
{"formula": "Ag2ScO4", "space_group": "C2/c", "property": "relaxed structure and formation energy", "method": {"name": "r²SCAN", "program": "dft", "known_error": "On oxides and halides in our tests, it missed measured formation enthalpies by 0.07 eV per atom and volumes by 1% on average. Its competing phases and elements may have used any of our builds. Put on one zero, their energies agreed within 0.13 meV per atom in nine of ten, but about one magnetic run in fifty ended in another state."}, "notes": ["A learned potential took the relaxation's first steps, and DFT finished it. No distortion of lower symmetry was looked for, except any that an order of spins or orbitals brings, so the crystal may be unstable against one.", "The hull is built from a list of measured and predicted phases of these elements, in the same method. Most of those were relaxed by a learned potential and then loosely by DFT, which in a few left the potential's cell as it was.", "In our tests the cohesive energies of 22 transition metals missed by 0.4 eV per atom on average, and a compound carries its elements' errors in proportion.", "A label such as Ag1 counts that element's sites, in the structure's order.", "The formation energy is relative to fcc Ag, hcp Sc (ferromagnetic in r²SCAN, unlike the real metal; the moments lower that metal by about 40 meV per Sc atom) and O₂ molecules.", "Our list of phases has no other structure of this formula, so none was compared.", "Its gap is called direct or indirect in the zone of the magnetic cell, which is twice as large as the crystal's primitive cell and folds its bands.", "r²SCAN can choose the wrong magnetic order, or give one to a crystal that really has none."], "caution": "Some of these results are doubtful; see the notes after them.", "values": {"formation_energy_eV_per_atom": -1.378, "energy_above_hull_meV_per_atom": 98, "cohesive_energy_eV_per_atom": 4.4, "band_gap_eV": 0.35, "gap_is_direct": false, "least_direct_gap_eV": 0.42, "density_g_per_cm3": 6.67, "volume_Å3_per_atom": 11.55, "magnetic_order": "antiferromagnetic", "kind_of_order_is_decided_in_this_method": true, "net_moment_μB_per_formula_unit": 0.0, "dimensions_of_bonding": 3, "is_polar": false, "nearest_neighbours_Å": {"Ag–O": 2.0, "Sc–O": 2.19}, "neighbours": {"Ag1": "4 O (2 at 2.13 and 2 at 2.14 Å) and 2 Ag at 2.84 Å [AgO₄ square, angles 77 to 103°]", "Ag2": "4 O (2 at 2.00 and 2 at 2.02 Å) and 2 Ag at 2.90 Å [AgO₄ square, angles 80 to 100°]", "Sc": "8 O at 2.19 to 2.37 Å", "O1": "2 Ag at 2.02 and 2.13 Å and 2 Sc at 2.19 and 2.37 Å", "O2": "2 Ag at 2.00 and 2.14 Å and 2 Sc at 2.23 and 2.31 Å"}, "shortest_distances_of_other_pairs_Å": {"Ag–Sc": 3.35, "Sc–Sc": 3.77}, "lowest_mixture_of_other_formulas": [{"formula": "AgScO2", "space_group": "P6_3/mmc", "share_of_atoms": 0.571, "formation_energy_eV_per_atom": -2.498, "structure_is_from": "the Materials Project"}, {"formula": "AgO", "space_group": "P2_1/c", "share_of_atoms": 0.286, "formation_energy_eV_per_atom": -0.156, "structure_is_from": "the Materials Project"}, {"formula": "O2", "space_group": "C2/m", "share_of_atoms": 0.143, "formation_energy_eV_per_atom": -0.028, "structure_is_from": "the Materials Project"}], "energy_above_that_mixture_meV_per_atom": 98}, "structure": {"cell": {"a": 7.904, "b": 9.799, "c": 5.687, "beta": 132.78}, "sites": [["Ag", "4a", 0, 0, 0], ["Ag", "4c", 0.25, 0.25, 0], ["Sc", "4e", 0, 0.3729, 0.25], ["O", "8f", 0.1694, 0.4296, 0.079], ["O", "8f", 0.1783, 0.1846, 0.2573]], "relaxed_in": "r²SCAN", "before_relaxation": {"source": "a guess, made by putting other elements into another crystal's structure, and relaxing or resizing it with learned potentials", "space_group": "C2/c", "cell": {"a": 7.989, "b": 9.77, "c": 5.7, "beta": 133.71}, "sites": [["Ag", "4a", 0, 0, 0], ["Ag", "4c", 0.25, 0.25, 0], ["Sc", "4e", 0, 0.3743, 0.25], ["O", "8f", 0.1699, 0.4322, 0.081], ["O", "8f", 0.1715, 0.1845, 0.2524]]}}, "notes_on_the_results": {"notes": ["Through its 4 O, each Ag shares edges with 2 Sc, and corners with 4 Ag (Ag–O–Ag 99 to 102°) and 4 Sc. Through its 8 O, Sc shares edges with 4 Ag and 4 Sc, and corners with 8 Ag.", "The relaxed crystal is itself among the listed phases, one built by analogy with a form of Cu₂ScO₄.", "Without a U, the gap in r²SCAN of a compound with moments on an open d shell can be several times too narrow."]}, "run_times": {"relaxation_and_ground_state": ["The learned potential PET-MAD, first guess at the structure, which DFT may not use (14 atoms): 15 s on 4 vCPUs (AMD EPYC).", "r²SCAN single point, 5 runs (14 atoms): from 10 s (5×5×5 k-mesh, light settings) to 16 s (5×5×5 k-mesh, spin-polarised, light settings) on 4 vCPUs (AMD EPYC), summing to 72 s.", "r²SCAN single point, 11 runs (spin-polarised): from 8 s (14 atoms, 5×5×5 k-mesh, light settings) to 67 s (28 atoms, 288 k-points) on 16 vCPUs (AMD EPYC), summing to 4.6 min.", "r²SCAN relaxation, 2 runs (spin-polarised): 28 s (14 atoms, 245 k-points, 8 steps) and 1.8 min (28 atoms, 288 k-points, 6 steps) on 16 vCPUs (AMD EPYC).", "r²SCAN single point with band energies, 3 runs (28 atoms, 288 k-points, spin-polarised): from 55 s (bands at 19 k-points) to 92 s (bands at 149 k-points) on 16 vCPUs (AMD EPYC), summing to 3.6 min.", "Together these used 2.9 vCPU-hours."]}}